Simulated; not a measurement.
{"series": "A free film of a compound in the phase polar orthorhombic (Pca2₁) with (111) faces, 5 layers of cations thick, at its crystal's own lattice, with 1 × (Cl⁻ added on the polarisation's positive face and H⁺ added on its negative one) in the cell", "what_changes": "the compound", "about": "These values are gathered from the members' own records, and the series may have further members that aren't given here. A pair of members is compared in the methods that have both. The methods disagree on it if two put it in opposite orders, each by more than any stated margin, and it's otherwise too close to tell if one is within that margin. Signs are counted likewise. A percentage is null where the mean size is within the margin. Agreement between methods doesn't show that they're right.", "quantities": [{"quantity": "the mean surface energy of its two faces, against free HCl at 0 K, in J/m²", "methods_and_checks": ["Single points, in VASP unless another code is named, on r²SCAN+rVV10 structures that the learned potential PET-MAD searched, at 0 K with static nuclei. One-shot HSE06 is HSE06's energy and levels on r²SCAN+rVV10's orbitals, without self-consistency. It hasn't been checked against measurements. A search with twice the effort, from another seed, found a lower form, by over 0.02 J/m², in 3 of 34 films with an ending or moved ions that keep their phase. The largest gain was 0.09 J/m², or 8% of their mean surface energy. The records give the forms so found, but a film with no such start may have missed as much."], "members": [{"member": "HfO2", "r²SCAN+rVV10": 1.228, "r²SCAN": 1.013, "PBEsol": 0.95, "LDA": 1.125, "one-shot HSE06": 0.914}, {"member": "ZrO2", "r²SCAN+rVV10": 1.098, "r²SCAN": 0.903, "PBEsol": 0.87, "LDA": 1.039, "one-shot HSE06": 0.845}, {"member": "Hf0.5Zr0.5O2", "r²SCAN+rVV10": 1.164, "r²SCAN": 0.959, "PBEsol": 0.911, "LDA": 1.085, "one-shot HSE06": 0.884}], "agreement": {"margin": 0.02, "all methods": {"on_each_member's_sign": {"agree": 3, "disagree": 0}, "on_each_pair's_order": {"agree": 3, "disagree": 0}}, "r²SCAN against r²SCAN+rVV10": {"on_each_member's_sign": {"agree": 3, "disagree": 0}, "on_each_pair's_order": {"agree": 3, "disagree": 0}, "mean_difference": -0.205, "mean_absolute_difference_as_percent_of_the_mean_size": 17.6, "mean_absolute_difference_in_changes_between_members_as_percent_of_their_mean_size": 15.4}, "PBEsol against r²SCAN+rVV10": {"on_each_member's_sign": {"agree": 3, "disagree": 0}, "on_each_pair's_order": {"agree": 3, "disagree": 0}, "mean_difference": -0.253, "mean_absolute_difference_as_percent_of_the_mean_size": 21.7, "mean_absolute_difference_in_changes_between_members_as_percent_of_their_mean_size": 38.5}, "LDA against r²SCAN+rVV10": {"on_each_member's_sign": {"agree": 3, "disagree": 0}, "on_each_pair's_order": {"agree": 3, "disagree": 0}, "mean_difference": -0.0803, "mean_absolute_difference_as_percent_of_the_mean_size": 6.9, "mean_absolute_difference_in_changes_between_members_as_percent_of_their_mean_size": 33.8}, "one-shot HSE06 against r²SCAN+rVV10": {"on_each_member's_sign": {"agree": 3, "disagree": 0}, "on_each_pair's_order": {"agree": 3, "disagree": 0}, "mean_difference": -0.282, "mean_absolute_difference_as_percent_of_the_mean_size": 24.3, "mean_absolute_difference_in_changes_between_members_as_percent_of_their_mean_size": 46.9}}}, {"quantity": "the film's energy over the compound's usual crystal, against free HCl at 0 K, in meV per cation", "methods_and_checks": ["Single points, in VASP unless another code is named, on r²SCAN+rVV10 structures that the learned potential PET-MAD searched, at 0 K with static nuclei. One-shot HSE06 is HSE06's energy and levels on r²SCAN+rVV10's orbitals, without self-consistency. It hasn't been checked against measurements. A search with twice the effort, from another seed, found a lower form, by over 0.02 J/m², in 3 of 34 films with an ending or moved ions that keep their phase. The largest gain was 0.09 J/m², or 8% of their mean surface energy. The records give the forms so found, but a film with no such start may have missed as much."], "members": [{"member": "HfO2", "r²SCAN+rVV10": 389.0, "r²SCAN": 345.7, "PBEsol": 326.4, "LDA": 364.0, "one-shot HSE06": 328.0}, {"member": "ZrO2", "r²SCAN+rVV10": 348.4, "r²SCAN": 307.8, "PBEsol": 300.8, "LDA": 337.0, "one-shot HSE06": 303.8}, {"member": "Hf0.5Zr0.5O2", "r²SCAN+rVV10": 368.4, "r²SCAN": 326.2, "PBEsol": 313.3, "LDA": 350.7, "one-shot HSE06": 316.4}], "agreement": {"margin": 3.0, "all methods": {"on_each_member's_sign": {"agree": 3, "disagree": 0}, "on_each_pair's_order": {"agree": 3, "disagree": 0}}, "r²SCAN against r²SCAN+rVV10": {"on_each_member's_sign": {"agree": 3, "disagree": 0}, "on_each_pair's_order": {"agree": 3, "disagree": 0}, "mean_difference": -42.0, "mean_absolute_difference_as_percent_of_the_mean_size": 11.4, "mean_absolute_difference_in_changes_between_members_as_percent_of_their_mean_size": 6.7}, "PBEsol against r²SCAN+rVV10": {"on_each_member's_sign": {"agree": 3, "disagree": 0}, "on_each_pair's_order": {"agree": 3, "disagree": 0}, "mean_difference": -55.1, "mean_absolute_difference_as_percent_of_the_mean_size": 14.9, "mean_absolute_difference_in_changes_between_members_as_percent_of_their_mean_size": 36.9}, "LDA against r²SCAN+rVV10": {"on_each_member's_sign": {"agree": 3, "disagree": 0}, "on_each_pair's_order": {"agree": 3, "disagree": 0}, "mean_difference": -18.0, "mean_absolute_difference_as_percent_of_the_mean_size": 4.9, "mean_absolute_difference_in_changes_between_members_as_percent_of_their_mean_size": 33.5}, "one-shot HSE06 against r²SCAN+rVV10": {"on_each_member's_sign": {"agree": 3, "disagree": 0}, "on_each_pair's_order": {"agree": 3, "disagree": 0}, "mean_difference": -52.5, "mean_absolute_difference_as_percent_of_the_mean_size": 14.3, "mean_absolute_difference_in_changes_between_members_as_percent_of_their_mean_size": 40.4}}}, {"quantity": "the film's gap, in eV", "methods_and_checks": ["Single points, in VASP unless another code is named, on r²SCAN+rVV10 structures that the learned potential PET-MAD searched, at 0 K with static nuclei. One-shot HSE06 is HSE06's energy and levels on r²SCAN+rVV10's orbitals, without self-consistency. The crystals' ionisation energies in HSE06, one-shot or self-consistent, against 9 from photoemission on oxides and GaN: 7% off on average (our mark is 10%), and 3 are too large in size; the changes between them are 71% off (mark 50%), and 24 of 27 go the right way. This missed our marks. A search with twice the effort, from another seed, found a lower form, by over 0.02 J/m², in 3 of 34 films with an ending or moved ions that keep their phase. The largest gain was 0.09 J/m², or 8% of their mean surface energy. The records give the forms so found, but a film with no such start may have missed as much. With hydrogen on the faces, the levels depend on which of several nearly tied arrangements is lowest. In 33 of our first 94 watered films with several forms, those within 0.1 eV of each other differed by over 0.5 eV in the vacuum's step, and by up to 1.9 eV, or 30% of an ionisation energy. One-shot gaps are wider than self-consistent ones by 10% in TiO2, 32% in CeO2, and within 5% of them in our other compounds that had both."], "members": [{"member": "HfO2", "r²SCAN+rVV10": 4.22, "one-shot HSE06": 5.41}, {"member": "ZrO2", "r²SCAN+rVV10": 3.92, "one-shot HSE06": 5.09}, {"member": "Hf0.5Zr0.5O2", "r²SCAN+rVV10": 3.98, "one-shot HSE06": 5.16}], "agreement": {"margin": 0.05, "one-shot HSE06 against r²SCAN+rVV10": {"on_each_member's_sign": {"agree": 3, "disagree": 0}, "on_each_pair's_order": {"agree": 3, "disagree": 0}, "mean_difference": 1.18, "mean_absolute_difference_as_percent_of_the_mean_size": 29.2, "mean_absolute_difference_in_changes_between_members_as_percent_of_their_mean_size": 6.7}}}, {"quantity": "the crystal's ionisation energy through the film's faces, as their mean, in eV", "methods_and_checks": ["Single points, in VASP unless another code is named, on r²SCAN+rVV10 structures that the learned potential PET-MAD searched, at 0 K with static nuclei. One-shot HSE06 is HSE06's energy and levels on r²SCAN+rVV10's orbitals, without self-consistency. The crystals' ionisation energies in HSE06, one-shot or self-consistent, against 9 from photoemission on oxides and GaN: 7% off on average (our mark is 10%), and 3 are too large in size; the changes between them are 71% off (mark 50%), and 24 of 27 go the right way. This missed our marks. A search with twice the effort, from another seed, found a lower form, by over 0.02 J/m², in 3 of 34 films with an ending or moved ions that keep their phase. The largest gain was 0.09 J/m², or 8% of their mean surface energy. The records give the forms so found, but a film with no such start may have missed as much. With hydrogen on the faces, the levels depend on which of several nearly tied arrangements is lowest. In 33 of our first 94 watered films with several forms, those within 0.1 eV of each other differed by over 0.5 eV in the vacuum's step, and by up to 1.9 eV, or 30% of an ionisation energy. One-shot gaps are wider than self-consistent ones by 10% in TiO2, 32% in CeO2, and within 5% of them in our other compounds that had both."], "members": [{"member": "HfO2", "r²SCAN+rVV10": 7.23, "one-shot HSE06": 7.98}, {"member": "ZrO2", "r²SCAN+rVV10": 7.11, "one-shot HSE06": 7.85}, {"member": "Hf0.5Zr0.5O2", "r²SCAN+rVV10": 7.15, "one-shot HSE06": 7.9}], "agreement": {"margin": 0.05, "one-shot HSE06 against r²SCAN+rVV10": {"on_each_member's_sign": {"agree": 3, "disagree": 0}, "on_each_pair's_order": {"agree": 2, "disagree": 0, "too_close_to_tell": 1}, "mean_difference": 0.747, "mean_absolute_difference_as_percent_of_the_mean_size": 10.4, "mean_absolute_difference_in_changes_between_members_as_percent_of_their_mean_size": 8.3}}}, {"quantity": "the energy of the change from the bare film, against free HCl at 0 K, in eV for each pair of charges", "methods_and_checks": ["Single points, in VASP unless another code is named, on r²SCAN+rVV10 structures that the learned potential PET-MAD searched, at 0 K with static nuclei. One-shot HSE06 is HSE06's energy and levels on r²SCAN+rVV10's orbitals, without self-consistency. It hasn't been checked against measurements. A search with twice the effort, from another seed, found a lower form, by over 0.02 J/m², in 3 of 34 films with an ending or moved ions that keep their phase. The largest gain was 0.09 J/m², or 8% of their mean surface energy. The records give the forms so found, but a film with no such start may have missed as much."], "members": [{"member": "HfO2", "r²SCAN+rVV10": -3.001, "r²SCAN": -2.74, "PBEsol": -2.645, "LDA": -3.048, "one-shot HSE06": -2.484}, {"member": "ZrO2", "r²SCAN+rVV10": -2.803, "r²SCAN": -2.546, "PBEsol": -2.406, "LDA": -2.824, "one-shot HSE06": -2.285}, {"member": "Hf0.5Zr0.5O2", "r²SCAN+rVV10": -2.825, "r²SCAN": -2.578, "PBEsol": -2.488, "LDA": -2.862, "one-shot HSE06": -2.333}], "agreement": {"margin": 0.03, "all methods": {"on_each_member's_sign": {"agree": 3, "disagree": 0}, "on_each_pair's_order": {"agree": 2, "disagree": 0, "too_close_to_tell": 1}}, "r²SCAN against r²SCAN+rVV10": {"on_each_member's_sign": {"agree": 3, "disagree": 0}, "on_each_pair's_order": {"agree": 2, "disagree": 0, "too_close_to_tell": 1}, "mean_difference": 0.255, "mean_absolute_difference_as_percent_of_the_mean_size": 8.9, "mean_absolute_difference_in_changes_between_members_as_percent_of_their_mean_size": 7.1}, "PBEsol against r²SCAN+rVV10": {"on_each_member's_sign": {"agree": 3, "disagree": 0}, "on_each_pair's_order": {"agree": 2, "disagree": 0, "too_close_to_tell": 1}, "mean_difference": 0.363, "mean_absolute_difference_as_percent_of_the_mean_size": 12.6, "mean_absolute_difference_in_changes_between_members_as_percent_of_their_mean_size": 30.3}, "LDA against r²SCAN+rVV10": {"on_each_member's_sign": {"agree": 3, "disagree": 0}, "on_each_pair's_order": {"agree": 2, "disagree": 0, "too_close_to_tell": 1}, "mean_difference": -0.035, "mean_absolute_difference_as_percent_of_the_mean_size": 1.2, "mean_absolute_difference_in_changes_between_members_as_percent_of_their_mean_size": 13.1}, "one-shot HSE06 against r²SCAN+rVV10": {"on_each_member's_sign": {"agree": 3, "disagree": 0}, "on_each_pair's_order": {"agree": 2, "disagree": 0, "too_close_to_tell": 1}, "mean_difference": 0.509, "mean_absolute_difference_as_percent_of_the_mean_size": 17.7, "mean_absolute_difference_in_changes_between_members_as_percent_of_their_mean_size": 13.1}}}, {"quantity": "the mean surface stress, in N/m", "methods_and_checks": ["Single points, in VASP unless another code is named, on r²SCAN+rVV10 structures that the learned potential PET-MAD searched, at 0 K with static nuclei. One-shot HSE06 is HSE06's energy and levels on r²SCAN+rVV10's orbitals, without self-consistency. It hasn't been checked against measurements. A search with twice the effort, from another seed, found a lower form, by over 0.02 J/m², in 3 of 34 films with an ending or moved ions that keep their phase. The largest gain was 0.09 J/m², or 8% of their mean surface energy. The records give the forms so found, but a film with no such start may have missed as much."], "members": [{"member": "HfO2", "r²SCAN+rVV10": 3.78}, {"member": "ZrO2", "r²SCAN+rVV10": 3.52}, {"member": "Hf0.5Zr0.5O2", "r²SCAN+rVV10": 3.74}]}, {"quantity": "the vacuum's level beside the polarisation's negative face, over that beside its positive one, in eV", "methods_and_checks": ["Single points, in VASP unless another code is named, on r²SCAN+rVV10 structures that the learned potential PET-MAD searched, at 0 K with static nuclei. One-shot HSE06 is HSE06's energy and levels on r²SCAN+rVV10's orbitals, without self-consistency. It hasn't been checked against measurements. A search with twice the effort, from another seed, found a lower form, by over 0.02 J/m², in 3 of 34 films with an ending or moved ions that keep their phase. The largest gain was 0.09 J/m², or 8% of their mean surface energy. The records give the forms so found, but a film with no such start may have missed as much. With hydrogen on the faces, the levels depend on which of several nearly tied arrangements is lowest. In 33 of our first 94 watered films with several forms, those within 0.1 eV of each other differed by over 0.5 eV in the vacuum's step, and by up to 1.9 eV, or 30% of an ionisation energy."], "members": [{"member": "HfO2", "r²SCAN+rVV10": -1.41, "r²SCAN": -1.42, "PBEsol": -1.34, "LDA": -1.31}, {"member": "ZrO2", "r²SCAN+rVV10": -1.27, "r²SCAN": -1.28, "PBEsol": -1.21, "LDA": -1.2}, {"member": "Hf0.5Zr0.5O2", "r²SCAN+rVV10": -1.43, "r²SCAN": -1.44, "PBEsol": -1.36, "LDA": -1.34}], "agreement": {"margin": 0.05, "all methods": {"on_each_member's_sign": {"agree": 3, "disagree": 0}, "on_each_pair's_order": {"agree": 2, "disagree": 0, "too_close_to_tell": 1}}, "r²SCAN against r²SCAN+rVV10": {"on_each_member's_sign": {"agree": 3, "disagree": 0}, "on_each_pair's_order": {"agree": 2, "disagree": 0, "too_close_to_tell": 1}, "mean_difference": -0.01, "mean_absolute_difference_as_percent_of_the_mean_size": 0.7, "mean_absolute_difference_in_changes_between_members_as_percent_of_their_mean_size": 0.0}, "PBEsol against r²SCAN+rVV10": {"on_each_member's_sign": {"agree": 3, "disagree": 0}, "on_each_pair's_order": {"agree": 2, "disagree": 0, "too_close_to_tell": 1}, "mean_difference": 0.0667, "mean_absolute_difference_as_percent_of_the_mean_size": 4.9, "mean_absolute_difference_in_changes_between_members_as_percent_of_their_mean_size": 6.2}, "LDA against r²SCAN+rVV10": {"on_each_member's_sign": {"agree": 3, "disagree": 0}, "on_each_pair's_order": {"agree": 2, "disagree": 0, "too_close_to_tell": 1}, "mean_difference": 0.0867, "mean_absolute_difference_as_percent_of_the_mean_size": 6.3, "mean_absolute_difference_in_changes_between_members_as_percent_of_their_mean_size": 18.7}}}, {"quantity": "the polar shift in the film's middle, as a percentage of the crystal's", "methods_and_checks": ["Single points, in VASP unless another code is named, on r²SCAN+rVV10 structures that the learned potential PET-MAD searched, at 0 K with static nuclei. One-shot HSE06 is HSE06's energy and levels on r²SCAN+rVV10's orbitals, without self-consistency. It hasn't been checked against measurements. A search with twice the effort, from another seed, found a lower form, by over 0.02 J/m², in 3 of 34 films with an ending or moved ions that keep their phase. The largest gain was 0.09 J/m², or 8% of their mean surface energy. The records give the forms so found, but a film with no such start may have missed as much. With hydrogen on the faces, the levels depend on which of several nearly tied arrangements is lowest. In 33 of our first 94 watered films with several forms, those within 0.1 eV of each other differed by over 0.5 eV in the vacuum's step, and by up to 1.9 eV, or 30% of an ionisation energy."], "members": [{"member": "HfO2", "r²SCAN+rVV10": 103.0}, {"member": "ZrO2", "r²SCAN+rVV10": 104.0}, {"member": "Hf0.5Zr0.5O2", "r²SCAN+rVV10": 105.0}]}]}